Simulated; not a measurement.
{"formula": "Fe3O4F2", "space_group": "C2/m", "property": "magnetocrystalline anisotropy and orbital moments", "method": {"name": "r²SCAN with spin–orbit coupling, in the projected form, by second variation, without the spins' canting", "program": "dft", "known_error": "Our tests hardly cover such a crystal, and so don't give its error. r²SCAN has no unique form for spins that can tilt. On 60 random magnets with small cells, in the DFT code but with older PAW data and coarser k-meshes, the spin–orbit part in its multicollinear form, which we trust less, differed from the projected form's by a median of 21%, and had the other sign for 6."}, "notes": ["These values belong to the calculated collinear order, which may well not be the real one, and another order would have others.", "The anisotropy is for 0 K, and includes the dipolar energy. We haven't tested the orbital moments against measurements.", "The remaining notes are on the crystal's structure and ground state.", "In our tests on oxides, the gap in r²SCAN with a U missed measured ones by 0.5 eV on average, and was about as often too wide as too narrow.", "r²SCAN+U can choose the wrong magnetic order, or give one to a crystal that really has none."], "caution": "Some of these results are doubtful; see the notes after them.", "values": {"anisotropy_constant_MJ_per_m3": 0.5, "anisotropy_energy_meV_per_magnetic_atom": 0.099, "easy_axis": "[1 0 0.17]", "hard_axis": "b", "direction_is_clear_of_the_known_error": null, "orbital_moments_μB": {"spins along [1 0 0.17]": {"Fe1": 0.002, "Fe2": 0.013, "Fe3": 0.016, "Fe4": 0.016, "O2": 0.002}, "spins along [104]": {"Fe1": 0.018, "Fe2": 0.009, "Fe3": 0.018, "Fe4": 0.016, "O2": 0.002}}}, "structure": {"cell": {"a": 9.168, "b": 6.27, "c": 7.379, "beta": 115.63}, "sites": [["Fe", "2a", 0, 0, 0], ["Fe", "2c", 0, 0, 0.5], ["Fe", "4i", 0.3179, 0, 0.3403], ["Fe", "4i", 0.3336, 0, 0.8297], ["O", "4g", 0, 0.2954, 0], ["O", "4i", 0.0952, 0, 0.2782], ["O", "8j", 0.1627, 0.1946, 0.6551], ["F", "4i", 0.2397, 0, 0.0355], ["F", "4i", 0.4421, 0, 0.6383]], "relaxed_in": "r²SCAN+U (U = 2.5 eV on Fe)", "starting_structure": "a calculated one from the Materials Project"}, "ground_state": {"method": "r²SCAN+U", "program": "dft", "energy_above_hull_meV_per_atom": 97, "magnetic_order": "ferrimagnetic"}, "notes_on_the_results": {"notes": ["In the calculated order, spins are parallel out to 3.15 Å, and opposed in all of the Fe3–Fe4 pairs at 3.44 Å and in all of the Fe1–Fe4 pairs at 3.48 Å. An element's sites are numbered as they come in the structure. The real crystal's pattern can be another.", "These values may be far off, even in sign, since it is an insulator whose Fe has 4 of one spin's d orbitals, and none of the other's, over 80% full.", "Spin–orbit coupling is added to the collinear state by second variation. In r²SCAN the spin moments within atomic spheres are Fe1 3.04, Fe2 −3.16, Fe3 3.73, Fe4 −3.81, O1 −0.13, O2 0.18, O3 −0.05, F1 0.07, F2 0.05 μB. This calculation leaves out the U, so its moments and gap differ from the ground state's. Without spin–orbit coupling, and on a rough k-mesh, the gap is about 0.2 eV.", "The easiest direction comes out as [1 0 0.17]. Spins along [104] cost 0.099 meV per magnetic atom more, and along b, the hardest, 0.244. The barrier between the first two is K = 0.50 MJ/m³, to within about 0.01 from the k-points and their smearing. In our tests on insulators semilocal functionals have missed by as much as this K, so which direction is easiest is in some doubt.", "In meV per magnetic atom, the energy along [104] less that along [1 0 0.17] is made of +0.081 from spin–orbit coupling in second variation and +0.018 from the dipolar fields between the atoms (without a sample's shape). Half the change in each element's spin–orbit energy is Fe +0.090, O −0.014, F +0.006. That splits what two elements cause together equally between them, and would add up to the first part if second order were exact.", "Orbital moments are means over a site's atoms, projected on orthogonalised (Löwdin) atomic orbitals, in second variation, and positive where parallel to the atom's spin.", "The dipolar part is summed over the spin density of the run without spin–orbit coupling. It leaves out each atom's field on itself, taking an atom to be all the points that lie nearest to it.", "In its projected form, r²SCAN sees the spin density only along the direction that is being tested, so a tilt of the spins away from that direction has no exchange field. Symmetry lets the spins cant when they lie along some of these directions. The projected form leaves out the energy of that canting, which can exceed the whole anisotropy, and reverse its sign. Second variation in the multicollinear form, which includes canting but can also give an ion a false anisotropy, above all one of spin ½, would make the whole energy along [104] less that along [1 0 0.17] +0.066 meV per magnetic atom, in place of +0.099, and [403] the easiest direction.", "The finest k-mesh has 800 points, with a smearing of 0.05 eV. The directions are compared by their free energies at that smearing. The PAW data and the cutoff, of 627 eV, are the defaults of the DFT code.", "The remaining notes are on the crystal's structure and ground state.", "Another structure of this formula, one from the Materials Project in space group Pnnm, lies 20 meV per atom below the crystal."]}, "run_times": {"this_property": ["r²SCAN single point (18 atoms, 100 k-points, spin-polarised): 41 s on 4 vCPUs (Intel Xeon).", "NumPy and SciPy, dipolar sum over the spin density: 17 s on 4 vCPUs (Intel Xeon).", "r²SCAN single point with force-theorem magnetic anisotropy, continued from the converged state, 2 runs (18 atoms, 100 k-points, 800-point k-mesh for the non-self-consistent bands, spin-polarised): 6.4 to 9.5 min each on 4 vCPUs (Intel Xeon).", "Together these used 67 vCPU-minutes."]}}